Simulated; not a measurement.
{"formula": "Ta3AuC2", "space_group": "P6_3/mmc", "property": "plasma frequency and Fermi velocity", "method": {"name": "r²SCAN", "program": "The DFT code and BoltzTraP2 26.3.1", "known_error": "In our tests on 28 metals, its plasma frequencies missed the measured ones by 13% in the median and were mostly too high, most of all in the magnets Fe and FeSn, at 1.7 and 2.6 times the measured."}, "notes": ["BoltzTraP2 interpolated the bands from 644 irreducible k-points. The sums over the Fermi surface are at 300 K, without spin–orbit coupling. The plasma frequency is Drude's, unscreened. All electrons are taken to have one mean free path λ, which isn't calculated. Correlations that make electrons heavier are left out."], "values": {"plasma_frequency_eV": 3.63, "rms_fermi_velocity_1e5_m_per_s": 4.77, "resistivity_times_mean_free_path_1e-16_ohm_m2": 18.8, "lowest_plasma_frequency_eV": 3.49, "highest_plasma_frequency_eV": 3.69, "resistivity_times_mean_free_path_along_best_axis_1e-16_ohm_m2": 18.1, "resistivity_times_mean_free_path_along_worst_axis_1e-16_ohm_m2": 20.6}, "structure": {"cell": {"a": 3.191, "c": 18.537}, "sites": [["Ta", "2a", 0, 0, 0], ["Ta", "4f", "1/3", "2/3", 0.1302], ["Au", "2b", 0, 0, 0.25], ["C", "4f", "1/3", "2/3", 0.5718]], "relaxed_in": "r²SCAN", "starting_structure": "a calculated one from the Open Quantum Materials Database"}, "ground_state": {"method": "r²SCAN", "program": "dft", "energy_above_hull_meV_per_atom": 54, "magnetic_order": "none"}, "notes_on_the_results": {"notes": ["The plasma frequency is 3.69 eV in the ab plane and 3.49 along c, with a root mean square of 3.63. On their own k-mesh, these sums have 0.30 states per eV and atom at the Fermi level.", "The resistivity times λ is 18.1 × 10⁻¹⁶ Ω m² in the ab plane and 20.6 along c, with a harmonic mean of 18.8."]}, "run_times": {"this_property": ["r²SCAN single point with band energies (12 atoms, 432 k-points, bands at 54 k-points): 19 s on 4 vCPUs (AMD EPYC).", "r²SCAN single point with band energies, 6 runs (12 atoms, 432 k-points): from 9 s (bands at 144 k-points) to 23 s (bands at 644 k-points) on 16 vCPUs (AMD EPYC), summing to 99 s.", "BoltzTraP2, band interpolation and Boltzmann transport, 4 runs (12 atoms, 6 bands): from 3 s (54 irreducible k-points) to 6 s (644 irreducible k-points) on 4 vCPUs (AMD EPYC), summing to 18 s.", "Together these used 29 vCPU-minutes."]}}